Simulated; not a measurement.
{"formula": "LaCu2Sb2O4S2", "space_group": "I4/mmm", "property": "Mössbauer parameters", "of": {"nucleus": "121Sb"}, "method": {"name": "r²SCAN+rVV10", "program": "dft", "known_error": "In our tests its isomer shifts missed 16 measured ones by 0.5 mm/s on average, and its quadrupole couplings missed 83 measured ones of various elements, three of them Sb's, by 10% in the median."}, "notes": ["The parameters are for atoms at rest. Velocities are for the γ ray of 37.13 keV. The coupling is eQVzz, for the ground level's tabulated quadrupole moment Q of −543 mb (Stone, IAEA, INDC(NDS)-0833, 2021).", "The isomer shift is against InSb, from the density at the nucleus by a straight line that is fitted to the measured shifts of 16 sites. In our tests that line put InSb itself at +0.47 mm/s, and not at zero. How well it ranks similar crystals hasn't been tested.", "Spin–orbit coupling is left out, which can move the gradients at and beside Sb. In our tests it moved some heavy elements' by next to nothing, and Bi's in Bi₂Se₃ by over half."], "values": {"sites": {"Sb": {"isomer_shift_mm_per_s": -6.16, "quadrupole_coupling_mm_per_s": 7.13, "Vzz_1e21_V_per_m2": -16.3, "asymmetry": 0, "Vzz_axis": "along c"}}}, "structure": {"cell": {"a": 3.814, "c": 23.829}, "sites": [["La", "2a", 0, 0, 0], ["Cu", "4d", 0, 0.5, 0.25], ["Sb", "4e", 0, 0, 0.3916], ["O", "8g", 0, 0.5, 0.0656], ["S", "4e", 0, 0, 0.1933]], "relaxed_in": "r²SCAN+rVV10", "starting_structure": "a calculated one from the Alexandria database"}, "ground_state": {"method": "r²SCAN+rVV10", "program": "dft", "energy_above_hull_meV_per_atom": 68, "magnetic_order": "none"}, "notes_on_the_results": {"notes": ["By Löwdin's projections, Sb's valence shell holds 1.77 s and 1.86 p electrons, of which the p orbital along the axis of Vzz holds 0.75 electrons, and the two across it 0.55 each on average. These counts move charge from anions to cations, so they compare only between sites with like neighbours, and to about 0.03 electron. In our tests such counts followed large changes of a gradient, but not always those of about 10%. In a few test crystals an s electron was worth about −19 mm/s of shift, and a p electron +1."]}, "run_times": {"this_property": ["r²SCAN+rVV10 single point with electric field gradients, 2 runs (11 atoms): 13 s (675 k-points) and 17 s (1,152 k-points) on 16 vCPUs (Intel Xeon).", "r²SCAN+rVV10 single point (11 atoms, 675 k-points): 17 s on 16 vCPUs (Intel Xeon).", "Together these used 13 vCPU-minutes."]}}